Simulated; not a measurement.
{"formula": "Ca2Mg4Zn3", "space_group": "C2/m", "property": "electric field gradients and quadrupole couplings", "method": {"name": "r²SCAN", "program": "dft", "known_error": "In our tests on 74 crystals, 83 quadrupole couplings of various elements lay typically 10% from the measured ones, and within 25% four times in five, though small ones can be far off."}, "notes": ["The gradients are for atoms at rest. Vzz is the tensor's principal value of largest size. A coupling is the size of eQVzz/h, for the isotope's tabulated quadrupole moment Q (Stone, IAEA, INDC(NDS)-0833, 2021). A site's number counts its element's sites in the structure's order."], "caution": "Some of these results are doubtful; see the notes after them.", "structure": {"cell": {"a": 14.244, "b": 4.908, "c": 6.803, "beta": 119.43}, "sites": [["Ca", "4i", 0.3401, 0, 0.7125], ["Mg", "4i", 0.178, 0, 0.9513], ["Mg", "4i", 0.4166, 0, 0.2798], ["Zn", "2a", 0, 0, 0], ["Zn", "4i", 0.0661, 0, 0.4233]], "relaxed_in": "r²SCAN", "starting_structure": "a calculated one from the Alexandria database"}, "values": {"sites": {"Ca": {"Vzz_1e21_V_per_m2": 1.04, "asymmetry": 0.1, "isotope": "43Ca", "quadrupole_coupling_size_MHz": 1.03, "highest_NQR_line_MHz": 0.22}, "Mg1": {"Vzz_1e21_V_per_m2": 1.23, "asymmetry": 0.36, "isotope": "25Mg", "quadrupole_coupling_size_MHz": 5.93, "highest_NQR_line_MHz": 1.74}, "Mg2": {"Vzz_1e21_V_per_m2": -0.72, "asymmetry": 0.7, "isotope": "25Mg", "quadrupole_coupling_size_MHz": 3.47, "highest_NQR_line_MHz": 0.966}, "Zn1": {"Vzz_1e21_V_per_m2": 3.7, "asymmetry": 0.94, "Vzz_axis": "along b", "isotope": "67Zn", "quadrupole_coupling_size_MHz": 10.9, "highest_NQR_line_MHz": 2.91}, "Zn2": {"Vzz_1e21_V_per_m2": -2.76, "asymmetry": 0.05, "Vzz_axis": "at 28° to its shortest bond (to Zn)", "isotope": "67Zn", "quadrupole_coupling_size_MHz": 8.14, "highest_NQR_line_MHz": 2.44}}}, "ground_state": {"method": "r²SCAN", "program": "dft", "energy_above_hull_meV_per_atom": 101, "magnetic_order": "none"}, "notes_on_the_results": {"notes": ["At Ca, Mg1 and Mg2, a coarser mesh of k-points may change the gradient by up to a quarter, or by 0.04 × 10²¹ V/m² where it is small.", "Where the asymmetry is near 1, Vzz's sign and axis say little."]}, "run_times": {"this_property": ["r²SCAN single point with electric field gradients, 2 runs (9 atoms): 16 s (1,920 k-points) and 20 s (960 k-points) on 16 vCPUs."]}}